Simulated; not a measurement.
{"formula": "Ba3Au2Sn4", "space_group": "C2/m", "property": "Bader charges", "method": {"name": "r²SCAN, with Bader's analysis of the density", "program": "our DFT code", "known_error": "In our tests on over 100 crystals, our DFT code's and VASP's mean charges of an element differed by 0.01 e in the median, and by about 0.3 e at most, in perchlorates, where our DFT code's match a calculation with all the electrons."}, "notes": ["Sites are numbered by element in the order of the structure's list, and are given only where an element's atoms differ by 0.05 e or more.", "A Bader charge is not an oxidation state: in a salt it's usually smaller, and in an alloy it also counts how the atoms share the space.", "Our own script averages the atoms' charges, and gives any maximum of the density on a bond between two like atoms of a non-metal or metalloid to those atoms.", "Electrons between the atoms, as in an electride, count as an atom's unless the density has a maximum there.", "The values leave out spin–orbit coupling."], "caution": "The crystal's structure or ground state is in some doubt; see the notes after the results.", "structure": {"cell": {"a": 13.093, "b": 4.778, "c": 9.697, "beta": 98.08}, "sites": [["Ba", "2a", 0, 0, 0], ["Ba", "4i", 0.3343, 0, 0.3383], ["Au", "4i", 0.3949, 0, 0.7194], ["Sn", "4i", 0.0562, 0, 0.3833], ["Sn", "4i", 0.2762, 0, 0.928]], "relaxed_in": "r²SCAN", "starting_structure": "a calculated one from the Alexandria database"}, "values": {"mean_charges_e": {"Ba": 1.32, "Au": -1.06, "Sn": -0.46}, "charges_of_unlike_sites_e": {"Sn1": -0.39, "Sn2": -0.54}, "mean_basin_volumes_Å3": {"Ba": 29.8, "Au": 34.1, "Sn": 35.7}}, "ground_state": {"method": "r²SCAN", "program": "our DFT code", "energy_above_hull_meV_per_atom": 4, "magnetic_order": "none"}, "notes_on_the_results": {"notes": ["The remaining notes are on the crystal's structure and ground state.", "The crystal's relaxation moved far from the starting structure."]}, "run_times": {"this_property": ["Our DFT code, r²SCAN single point with Bader charges (9 atoms, 375 k-points): 18 s on 16 vCPUs (AMD EPYC)."]}}